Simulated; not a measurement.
{"formula": "BaTe", "space_group": "Pm-3m", "property": "surface energy and band edges", "of": {"face": "(1 1 0)", "termination": "BaTe, with BaTe at 2.98 Å beneath it as cut"}, "method": {"name": "r²SCAN+rVV10 on a slab, with HSE06 for the band edges that are marked so", "program": "dft", "known_error": "In our tests on ten faces, ionisation energies were on average 0.4 eV off in HSE06 and 0.8 in r²SCAN, and up to 1.1 and 1.7 too low (MgO), and seven faces' affinities 0.3 and 0.4 eV off on average, and up to 0.9 and 1.2; the surface energy is untested."}, "notes": ["The band edges are the crystal's own, and leave out the face's states in the gap.", "The cut breaks 16.0 Ba–Te (3.65 Å) bonds per nm², for the two new faces together.", "The slab is bare and stoichiometric. A learned potential (PET-OMat) chose its cut and starting positions, from which r²SCAN+rVV10 relaxed it, with its middle held. A reconstruction may have been missed.", "The values leave out spin–orbit coupling.", "The remaining notes are on the crystal's structure and ground state.", "A real form can lie above another if it is made at high pressure or temperature. DFT can also misrank two forms, as r²SCAN puts rutile above anatase, and hcp Co above bcc.", "Without spin–orbit coupling, a narrow gap in r²SCAN+rVV10 of a compound of Sb, Te, Hg or Tl can be too wide as well as too narrow."], "values": {"surface_energy_J_per_m2": 0.52, "ionisation_energy_eV": 3.94, "electron_affinity_eV": 2.83, "ionisation_energy_hse06_eV": 4.08, "electron_affinity_hse06_eV": 2.63, "gap_at_face_eV": 0.83, "filled_surface_states_above_valence_top_eV": 0.28, "tensile_surface_stress_averaged_over_directions_N_per_m": 0.7, "outer_atoms_move_out_from_slab_middle_A": {"Ba": -0.12, "Te": 0.01}}, "measured": ["Measured on BaTe (cubic, Fm-3m): electron affinity 1.43 eV (298 K).", "Measured on BaTe (cubic, Fm-3m): ionisation energy 4.8 eV (298 K, photoelectric threshold)."], "structure": {"cell": {"a": 4.211}, "sites": [["Ba", "1a", 0, 0, 0], ["Te", "1b", 0.5, 0.5, 0.5]], "relaxed_in": "r²SCAN+rVV10", "starting_structure": "a calculated one from the Materials Project", "slab": {"atoms": 14, "thickness_A": 20.8, "surface_cell": {"a": 4.21, "b": 5.95, "gamma": 90.0}}}, "ground_state": {"method": "r²SCAN+rVV10", "program": "dft", "energy_above_hull_meV_per_atom": 140, "magnetic_order": "none"}, "notes_on_the_results": {"notes": ["The remaining notes are on the crystal's structure and ground state.", "The crystal lies 140 meV per atom above another structure of this formula, a measured one (COD 9008602) in space group Fm-3m."]}, "run_times": {"this_property": ["The learned potential PET-OMat, first guess at the structure, which DFT may not use (2 atoms): 10 s on 4 vCPUs (AMD EPYC).", "The learned potential PET-OMat, screening and relaxations of candidate slabs, 3 runs (at most 128 atoms): from 19 s (1 face) to 55 s (8 faces) on 16 vCPUs, summing to 96 s.", "r²SCAN+rVV10 relaxation in a fixed cell (28 atoms, 6 k-points, cell with vacuum, 4 steps): 96 s on 4 vCPUs (Intel Xeon Platinum 8259CL).", "r²SCAN+rVV10 single point, 3 runs: from 6 s (2 atoms, 198 k-points) to 38 s (28 atoms, 9 k-points, cell with vacuum) on 4 vCPUs (Intel Xeon), summing to 56 s.", "r²SCAN+rVV10 relaxation in a fixed cell, 6 runs (cell with vacuum): from 10 s (14 atoms, 24 k-points, 2 steps) to 2.5 min (76 atoms, 3 k-points, 10 steps) on 16 vCPUs (AMD EPYC), summing to 4.4 min.", "r²SCAN+rVV10 relaxation in a fixed cell (10 atoms, 12 k-points, cell with vacuum, 5 steps): 19 s on 4 vCPUs (AMD EPYC).", "r²SCAN+rVV10 single point, 4 runs (cell with vacuum): from 11 s (28 atoms, 4 k-points) to 65 s (76 atoms, 6 k-points) on 16 vCPUs (AMD EPYC), summing to 2.4 min.", "r²SCAN+rVV10 single point, 8 runs: from 7 s (4 atoms, 96 k-points) to 42 s (24 atoms, 16 k-points, cell with vacuum) on 4 vCPUs (AMD EPYC), summing to 2.4 min.", "r²SCAN+rVV10 single point with band energies, 4 runs (cell with vacuum): from 17 s (14 atoms, 35 k-points, bands at 33 k-points) to 3.1 min (76 atoms, 6 k-points, bands at 11 k-points) on 16 vCPUs, summing to 5.6 min.", "r²SCAN+rVV10 single point with band energies, 2 runs (2 atoms, bands at 1 k-point): 4 s (256 k-points) and 4 s (5×5×5 k-mesh) on 4 vCPUs (AMD EPYC).", "HSE06 single point (2 atoms, 256 k-points): 12 s on 16 vCPUs (AMD EPYC).", "HSE06 single point, 3 runs (cell with vacuum): from 17 s (10 atoms, 12 k-points) to 45 s (28 atoms, 4 k-points) on 16 vCPUs (AMD EPYC), summing to 88 s.", "Together these used 4.5 vCPU-hours.", "These runs were for 4 cuts of its faces together."]}}